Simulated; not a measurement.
{"formula": "Na2TlPbCl6", "space_group": "R3", "property": "orbital make-up of the electronic states", "method": {"name": "r²SCAN+rVV10, with Löwdin's projections of the states", "program": "our DFT code", "known_error": "In our tests on 61 crystals, our DFT code and VASP agreed within 0.05 eV on a centre and 1 point on a share nine times in ten, but another choice of orbitals often changes a share by 10 to 60% of itself, and typically moves a centre by 0.1 eV, or by 0.3 for an early metal's d and 0.7 for a metal's p."}, "notes": ["Our DFT code projects the states on free atoms' orbitals, made orthogonal by Löwdin's method, and our own script averages over energy, so counts and shares are approximate.", "A shell's centre is the mean energy of the middle 80% of its filled states, over all its element's atoms, and its marks are the means around their 10% and 90% points. Its count includes its share of the bonds, so a formally empty shell has one too.", "Energies are from the valence-band top, and states are counted down to −17 eV. A shell may have gaps between its marks, so its centre is a mean and needn't be a level. Weight in a distant band can pull a mark far out, and the centre too.", "The shares of the highest filled and the lowest empty state are means over any states that are degenerate with them. Those within 0.3 eV can differ, since a flatter band nearby can outweigh that state.", "The rest of the states lies in shells that aren't named, such as most elements' outer s, or in no orbital, as between the atoms. Most metals' empty p shells aren't projected on, so their neighbours' counts and shares take in part of that weight.", "These states are calculated without spin–orbit coupling, which would split Pb 6p and Tl 6p.", "The remaining notes are on the crystal's structure and ground state.", "r²SCAN+rVV10 can choose the wrong magnetic order, or give one to a crystal that really has none."], "caution": "The crystal's structure or ground state is in some doubt; see the notes after the results.", "structure": {"cell": {"a": 7.1, "c": 18.84}, "sites": [["Na", "3a", 0, 0, 0], ["Na", "3a", 0, 0, 0.4997], ["Tl", "3a", 0, 0, 0.2012], ["Pb", "3a", 0, 0, 0.7019], ["Cl", "9b", 0.0127, 0.3095, 0.5976], ["Cl", "9b", 0.021, 0.7114, 0.0979]], "relaxed_in": "r²SCAN+rVV10", "starting_structure": "a calculated one from the Alexandria database"}, "values": {"filled_shells": {"Tl 6s": {"electrons_per_atom": 1.5, "centre_eV": -4.36, "lower_mark_eV": -7.0, "upper_mark_eV": -0.1}, "Tl 6p": {"electrons_per_atom": 1.1, "centre_eV": null, "lower_mark_eV": null, "upper_mark_eV": -2.6}, "Pb 6s": {"electrons_per_atom": 1.9, "centre_eV": -6.69, "lower_mark_eV": -8.2, "upper_mark_eV": -1.1}, "Pb 6p": {"electrons_per_atom": 1.2, "centre_eV": null, "lower_mark_eV": null, "upper_mark_eV": -2.6}, "Cl 3p": {"electrons_per_atom": 5.5, "centre_eV": -2.56, "lower_mark_eV": -3.9, "upper_mark_eV": -1.7}}, "shares_within_0.3_eV_of_the_valence_band_top_percent": {"Cl 3p": 55, "Tl 6s": 38, "Pb 6p": 2, "Pb 6s": 1, "the rest": 3}, "shares_within_0.3_eV_of_the_conduction_band_bottom_percent": {"Cl 3p": 51, "Tl 6s": 41, "Pb 6p": 3, "Pb 6s": 1, "the rest": 3}, "shares_of_the_highest_filled_state_percent": {"Cl 3p": 55, "Tl 6s": 34, "Pb 6s": 4, "Pb 6p": 3, "Tl 6p": 1, "the rest": 3}, "shares_of_the_lowest_empty_state_percent": {"Cl 3p": 50, "Tl 6s": 43, "Pb 6p": 3, "the rest": 3}}, "ground_state": {"method": "r²SCAN+rVV10", "program": "our DFT code", "energy_above_hull_meV_per_atom": 85, "magnetic_order": "antiferromagnetic"}, "notes_on_the_results": {"notes": ["Part of Tl 6p lies far down, among the s bands, which pull its lower mark down to −14.9 eV, and can pull its centre too, which comes out at −6.40 eV, so neither is given as a value.", "Part of Pb 6p lies far down, among the s bands, which pull its lower mark down to −14.9 eV, and can pull its centre too, which comes out at −4.94 eV, so neither is given as a value.", "The remaining notes are on the crystal's structure and ground state.", "In r²SCAN+rVV10, a gap as narrow as this crystal's is often half the real one, or less."]}, "run_times": {"this_property": ["Our DFT code, r²SCAN+rVV10 single point with density of states (20 atoms, 75 k-points, 405-point k-mesh for the density of states, spin-polarised): 6.0 min on 16 vCPUs (Intel Xeon)."]}}